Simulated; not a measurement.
{"formula": "HgCd2Te3", "space_group": "Cmc2_1", "property": "point defect", "of": {"defect": "interstitial Cd"}, "method": {"name": "HSE06 supercell at one k-point, with the atoms held where r²SCAN+rVV10 left them after a search in PBEsol, and corrected for its size", "program": "VASP 6.6.1, with our DFT code for the band gap and the permittivities, and pydefect 0.10.1 for the correction"}, "notes": ["Charges from +2 to 0 were calculated, in a supercell of 48 atoms whose images lie 11.0 Å apart. There, at one mean-value k-point, away from Γ, VASP relaxed eight defect structures with PBEsol, and then, with r²SCAN+rVV10, the best at each charge that the defect held. A relaxation stops, often at its first step in the second functional, once it is predicted to gain under 4 meV more in the first or 8 meV in the second, and that gain is counted. One that runs out of steps may have up to 50 meV left. The size correction (after Kumagai and Oba) uses a static permittivity of 12.5 to 13.5 by axis.", "The remaining notes are on the crystal's structure and ground state.", "The ground state's two gaps alone don't show whether spin–orbit coupling has inverted the bands.", "Without spin–orbit coupling, a narrow gap in r²SCAN+rVV10 of a compound of Sb, Te, Hg or Tl can be too wide as well as too narrow.", "With spin–orbit coupling a gap in r²SCAN+rVV10 is usually too narrow, unless the bands are inverted, so it needn't be nearer the real one than the gap without."], "caution": "Some of these results are doubtful; see the notes after them.", "values": {"host_band_gap_eV": 1.06, "stable_charges": [2, 1, 0], "further_charges_may_be_stable": true, "transition_levels": [{"charges": "+2/+1", "above_valence_band_eV": 0.39, "below_conduction_band_eV": 0.67}, {"charges": "+1/0", "above_valence_band_eV": null, "below_conduction_band_eV": null}]}, "structure": {"cell": {"a": 13.802, "b": 7.971, "c": 7.563}, "sites": [["Hg", "4a", 0, 0.1668, 0], ["Cd", "8b", 0.1669, 0.3333, 0.4988], ["Te", "4a", 0, 0.167, 0.374], ["Te", "8b", 0.1669, 0.3338, 0.8723]], "relaxed_in": "r²SCAN+rVV10", "starting_structure": "a calculated one from the Open Quantum Materials Database"}, "ground_state": {"method": "r²SCAN+rVV10", "program": "our DFT code", "energy_above_hull_meV_per_atom": 8, "magnetic_order": "none"}, "notes_on_the_results": {"notes": ["VASP then ran HSE06 on four of the defect's structures and on the perfect cell, with the atoms held. Those are the states that were stable in r²SCAN or might become so, and the hybrid hasn't tested any other charge. The valence-band top is the perfect cell's highest level, moved by r²SCAN's step from its k-point to the true top, and the gap of 1.1 eV is HSE06's by our DFT code. These values leave out spin–orbit coupling, which narrows the ground state's gap by 0.25 eV.", "As the Fermi level rises through the gap, the defect's charge goes from +2 to +1, then 0. (+2/+1) lies 0.39 eV above the valence-band top and 0.67 eV below the conduction-band bottom. (+1/0) isn't settled: at a charge of 0, a further electron may well be held like the one before it, but this method can't show by how much. It isn't known whether the defect can turn negative.", "Counting from the valence-band top, the study from r²SCAN+rVV10's energies, in the same gap, has (+2/+1) at 0.41 eV; (+1/0) not settled.", "At a charge of +2, it has 4 Te at 2.79 to 2.99 Å, 1 Hg at 2.91 Å and 2 Cd at 3.32 to 3.38 Å, and one Hg atom has moved 1.1 Å away from it. At a charge of +1, with one unpaired electron and 39% of the atoms' spin on one Hg, it has 4 Te at 2.80 to 2.93 Å and 1 Hg at 3.12 Å, and one Hg atom has moved 3.1 Å away from it.", "Not every starting structure settled in the search for a distortion that traps an electron at a charge of +2, so a lower state at a charge of +1 may have been missed.", "These further numbers aren't settled. By HSE06's own states, at +2, +1 and 0, (+1/0) lies 0.44 eV inside the conduction band.", "Each charge's spin was chosen at a k-point that splits degenerate levels, and in PBEsol unless another came close there, so a higher one may be the true one. Only its likeliest places were calculated, so a lower one may have been missed. At a charge of +1 it has pushed one Hg so far that it may have taken that atom's site, and left that atom as the interstitial. The two may then cost less apart. Only the nearest neighbours are listed, so longer bonds may be left out.", "Another form of this crystal is 4 meV per atom lower, so this one may be unstable to a distortion that this supercell can't hold."], "on_the_method": {"known_error": "This sort of defect wasn't checked systematically, but donors' levels deeper than 0.1 eV were 0.3 eV from measured ones on average, and anion vacancies' 0.5 eV."}}, "run_times": {"this_property": ["Our DFT code, r²SCAN single point, 2 runs (12 atoms): 16 s (3×3×3 k-mesh) and 32 s (90 k-points) on 4 vCPUs (AMD EPYC).", "Our DFT code, r²SCAN single point with band energies (12 atoms, 60 k-points, bands at 70 k-points): 29 s on 16 vCPUs (AMD EPYC).", "Our DFT code, r²SCAN single point with band energies (12 atoms, 60 k-points, bands at 4 k-points): 26 s on 4 vCPUs (AMD EPYC).", "Our DFT code, HSE06 single point (12 atoms, 36 k-points): 2.9 min on 16 vCPUs (AMD EPYC).", "Our DFT code, r²SCAN single point with band energies (12 atoms, 60 k-points, bands at 4 k-points): 28 s on 4 vCPUs (AMD EPYC).", "Our DFT code, r²SCAN DFPT Γ-point phonons, permittivity and Born charges with their ground state (12 atoms, 90 k-points, further k-points of its own for the field's response): 3.2 min on 16 vCPUs (AMD EPYC).", "pydefect, finite-size charge corrections, 21 runs: 2 to 6 s each on 4 vCPUs, summing to 65 s.", "Its runs, timed or not, include those on the perfect crystal, and the semilocal search for the defect's structures."]}}